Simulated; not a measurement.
{"formula": "YMgGaS4", "space_group": "Imma", "property": "effective masses", "method": {"name": "r²SCAN without spin–orbit coupling or phonons, as the bare bands' conductivity masses, averaged over each edge's carriers at 300 K", "program": "The DFT code and BoltzTraP2 26.3.1", "known_error": "In our tests against HSE06 with spin–orbit coupling, r²SCAN's mean masses were 8% off for the electrons of 12 semiconductors and 13% off for the holes of nine, which were mostly too light."}, "notes": ["A carrier's mass is the harmonic mean over directions.", "The distance to the next band is the least at one k-point, among the states within 0.1 eV of the edge."], "structure": {"cell": {"a": 7.557, "b": 7.541, "c": 10.639}, "sites": [["Y", "4c", 0.25, 0.25, 0.25], ["Mg", "4a", 0, 0, 0], ["Ga", "4e", 0, 0.25, 0.6199], ["S", "8h", 0, 0.0055, 0.7533], ["S", "8i", 0.2413, 0.25, 0.9958]], "relaxed_in": "r²SCAN", "starting_structure": "a calculated one from the Alexandria database"}, "values": {"electron_mass_mₑ": 0.24, "electron_masses_by_direction_mₑ": {"along b": 0.22, "along c": 0.25, "along a": 0.27}, "electron_density_of_states_mass_mₑ": 0.23, "effective_density_of_conduction_states_at_300_K_per_cm3": 2.8e+18, "conduction_bottom_at": "Γ", "distance_to_the_next_conduction_band_eV": 1.28, "hole_mass_mₑ": 1.1, "hole_masses_by_direction_mₑ": {"along a": 0.85, "along c": 1.1, "along b": 1.4}, "hole_density_of_states_mass_mₑ": 1.8, "effective_density_of_valence_states_at_300_K_per_cm3": 6.3e+19, "valence_top_at": "Γ", "distance_to_the_next_valence_band_eV": 0.0}, "ground_state": {"method": "r²SCAN", "program": "dft", "energy_above_hull_meV_per_atom": 70, "magnetic_order": "none"}, "notes_on_the_results": {"notes": ["The remaining notes are on the crystal's structure and ground state.", "At its size, the gap in r²SCAN is typically 20 to 40% too narrow, by our tests, and can be under half the real one."]}, "run_times": {"this_property": ["r²SCAN single point with band energies (14 atoms, 4×4×4 k-mesh, bands at 38 k-points): 18 s on 4 vCPUs (AMD EPYC).", "r²SCAN single point with band energies, 5 runs (14 atoms, 4×4×4 k-mesh): from 9 s (bands at 171 k-points) to 16 s (bands at 320 k-points) on 16 vCPUs (AMD EPYC), summing to 65 s.", "BoltzTraP2, band interpolation and Boltzmann transport (14 atoms, 6 bands, 636 irreducible k-points): 23 s on 4 vCPUs (AMD EPYC).", "Together these used 20 vCPU-minutes."]}}